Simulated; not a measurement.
{"reaction": "Cr(CO)5(thf) → Cr(CO)4(thf) + CO", "what": "Loss of CO from pentacarbonyl(tetrahydrofuran)chromium as a neutral molecule, in the gas", "ligands": {"CO": "carbonyl", "thf": "tetrahydrofuran"}, "about": "Each species is calculated as one uncharged molecule in vacuum, in its lowest form found, whatever its form in a real solid, liquid or vapour. Molecules are chosen to fill series, and some have never been made.", "series": ["Loss of CO from M(CO)5(thf) as a neutral molecule, in the gas", "Loss of CO from Cr(CO)5Z (Z neutral) as a neutral molecule, in the gas"], "method": {"program": "The DFT code, in Gaussian basis sets, with all electrons and scalar relativity (X2C).", "structures": "Shapes, conformers and spins were searched with the learned potential OrbMol-v2. The lowest few of each spin were then relaxed in PBE0-D3(BJ), which also gave the harmonic vibrations. That used x2c-TZVPPall on C and H, and the energies' basis on other atoms.", "energies": "Single points on those structures, each with a search for lower electronic states, in x2c-TZVPPall (quadruple zeta from K on) with added diffuse functions, and with no counterpoise correction. Open shells are unrestricted, and so is a singlet where that lowers it. Each species has the spin that is lowest in ωB97M-V, which is the main method. ωB97M(2) is a double hybrid. Its second-order term can fail badly for a partly filled d shell, above all in the first row.", "CCSD(T)": "On restricted Hartree–Fock orbitals, in x2c-TZVPPall, plus MP2's change on going to x2c-QZVPPall with added diffuse functions. Hf to Hg instead have cc-pwCVTZ-PP and cc-pwCVQZ-PP, with core potentials. The valence is correlated, with any shells just under it, and the rest is frozen. It isn't extrapolated to a complete basis.", "thermal_terms": "An ideal gas at 1 bar, of rigid rotors with PBE0-D3(BJ)'s unscaled harmonic vibrations. The entropy of modes under about 100 cm⁻¹ is damped by Grimme's formula. Only one conformer counts, so entropies and free energies of floppy molecules are rough. All the methods share these terms, and the spin–orbit shift.", "charges_and_bond_orders": "Intrinsic charges and spin populations come from the DFT code's own form of intrinsic atomic orbitals, and bond orders are Wiberg–Mayer indices in similar orbitals.", "spin_orbit_coupling": "Only degenerate radicals' first-order lowering is counted, from their PBE0 orbitals, or for a free atom from the DFT code's built-in PBE atom."}, "check_against_measurements": "On 25 measured binding enthalpies of neutral ligands (mostly CO on transition metals, and amines and ethers on group 13), ωB97M-V is off by a mean of 13 kJ/mol (12%), and misses the marks that were set beforehand. Its changes between like molecules are 52% off, and 23 of the 27 clear ones have the right sign. The other methods' mean errors are PBE0-D3(BJ) 14% (a miss), r²SCAN-D4 17% (a miss), ωB97M(2) 27% (a miss), CCSD(T) 9.9% on 18. CCSD(T)'s leaves out 2 cases with a free Cu atom or opposed spins, withheld by a rule made after this check showed that such values can be far off.", "check_of_the_search": "Of 139 random reactions that were searched again, with 2.5 times the effort and other random starts, 0 of 263 species and 2 of 32 saddles came out over 4 kJ/mol lower. The largest fall in a barrier was 41 kJ/mol (13%). The reaction enthalpies moved by a mean of 0.1 kJ/mol (0.04%). That leaves out 1 whose repeat hadn't ended.", "doubts": ["Some of these results are doubtful; see the notes after them."], "products_less_reactants": {"enthalpy_at_298_K_kJ_per_mol": {"ωB97M-V": 123.8, "PBE0-D3(BJ)": 143.2, "r²SCAN-D4": 148.2, "ωB97M(2)": 136.8, "CCSD(T)": 129.4}, "agreement": "The 5 values agree on its sign. They span 24 kJ/mol, or 20% of ωB97M-V's.", "its_parts_kJ_per_mol": {"ωB97M-V electronic energy": 130.8, "spin–orbit shift": 0.0, "PBE0-D3(BJ) zero-point energy": -9.0, "heating to 298 K": 2.0}, "PBE0-D3(BJ)_entropy_at_298_K_J_per_mol_K": 153, "ωB97M-V_Gibbs_energy_at_1_bar_kJ_per_mol": {"298 K": 78, "500 K": 46, "700 K": 13}, "D3(BJ)_dispersion's_part_of_PBE0's_value_kJ_per_mol": 13.4}, "the_broken_bond_in_PBE0-D3(BJ)": {"ligand": "CO", "distances_Å": {"Cr–C": 1.89}, "bond_order": 0.79, "relaxed_force_constant_N_per_m": 226, "ligand's_intrinsic_charge_e": -0.09, "ligand's_Bader_charge_e": -0.23, "electronic_energy_to_part_the_unrelaxed_fragments_kJ_per_mol": 184, "their_relaxation_afterwards_kJ_per_mol": {"the rest": -33, "the ligand": -2}}, "ceilings_on_the_rate": {"method": "A rough ceiling, as no path was searched: the equilibrium constant, times the rate at which the two products would rejoin if every collision of hard spheres 5 Å across did so, and at most kT/h. A barrier to rejoining, a change of spin or the need to line up makes the real rate lower, perhaps by powers of ten. It's the forward rate alone, in the high-pressure limit, so a small molecule at a reactor's pressure can be far slower, and a surface far faster. The rates aren't checked against measurements, and an error of 10 kJ/mol changes one 8-fold at 300 °C. The methods share their entropies, whose error can be tenfold too, and isn't in the spread.", "200 °C": {"log10_of_the_rate_per_s": {"ωB97M-V": 4.4, "PBE0-D3(BJ)": 2.2, "r²SCAN-D4": 1.7, "ωB97M(2)": 2.9, "CCSD(T)": 3.8}, "spread_across_methods_in_powers_of_ten": 2.7, "in_ωB97M-V": {"set_by": "the products' parting", "ΔH_kJ_per_mol": 123, "log10_of_the_prefactor_of_exp(−ΔH/RT)_per_s": 17.9}}, "300 °C": {"log10_of_the_rate_per_s": {"ωB97M-V": 6.8, "PBE0-D3(BJ)": 5.0, "r²SCAN-D4": 4.6, "ωB97M(2)": 5.6, "CCSD(T)": 6.3}, "spread_across_methods_in_powers_of_ten": 2.2, "in_ωB97M-V": {"set_by": "the products' parting", "ΔH_kJ_per_mol": 122, "log10_of_the_prefactor_of_exp(−ΔH/RT)_per_s": 17.9}}, "400 °C": {"log10_of_the_rate_per_s": {"ωB97M-V": 8.5, "PBE0-D3(BJ)": 7.0, "r²SCAN-D4": 6.6, "ωB97M(2)": 7.4, "CCSD(T)": 8.0}, "spread_across_methods_in_powers_of_ten": 1.9, "in_ωB97M-V": {"set_by": "the products' parting", "ΔH_kJ_per_mol": 121, "log10_of_the_prefactor_of_exp(−ΔH/RT)_per_s": 17.8}}}, "species": [{"species": "Cr(CO)5(thf)", "name": "pentacarbonyl(tetrahydrofuran)chromium", "formula": "C9H8CrO6", "spin": "singlet", "spins_tried": ["singlet", "triplet", "quintet"], "starts_relaxed": {"by the learned potential": 34, "by DFT, until clearly higher": 5}, "in_PBE0-D3(BJ)": {"bonds_to_the_centre": [{"ligand": "CO", "count": 4, "distances_Å": {"Cr–C": 1.885}, "bond_order": 0.81, "relaxed_force_constant_N_per_m": 231, "ligand's_intrinsic_charge_e": -0.1}, {"ligand": "CO", "count": 1, "distances_Å": {"Cr–C": 1.827}, "bond_order": 1.0, "relaxed_force_constant_N_per_m": 309, "ligand's_intrinsic_charge_e": -0.12}, {"ligand": "thf", "count": 1, "distances_Å": {"Cr–O": 2.174}, "bond_order": 0.2, "relaxed_force_constant_N_per_m": 89, "ligand's_intrinsic_charge_e": 0.13}], "angles_degrees": {"C–Cr–C": [88, 89, 90, 177], "C–Cr–O": [90, 93, 178]}, "centre's_charge_e": {"intrinsic": 0.37, "Bader": 1.2}, "dipole_moment_D": 6.41, "highest_filled_level_eV": -6.29, "orbital_gap_eV": 4.52, "zero_point_energy_kJ_per_mol": 426.6, "entropy_at_298_K_J_per_mol_K": 563, "strongest_harmonic_infrared_bands_[cm⁻¹,km/mol]": [[472, 86], [702, 235], [2042, 951], [2057, 3964], [2174, 80]], "atoms_Å": "Cr 0.000 0.000 0.000; C 1.021 -1.254 0.970; O 1.570 -2.033 1.598; C -1.109 1.226 -0.915; O -1.832 1.942 -1.432; C -0.322 -1.290 -1.343; O -0.571 -2.090 -2.117; C 0.239 1.245 1.395; O 0.320 1.965 2.278; C -1.479 -0.613 0.880; O -2.407 -0.997 1.434; C 3.305 2.195 -2.000; C 3.777 0.746 -2.231; C 2.869 -0.086 -1.335; O 1.718 0.728 -1.116; C 2.203 2.061 -0.961; H 4.105 2.845 -1.647; H 2.912 2.623 -2.922; H 3.655 0.463 -3.276; H 4.825 0.602 -1.969; H 2.530 -1.020 -1.779; H 3.340 -0.303 -0.370; H 1.362 2.736 -1.105; H 2.587 2.185 0.058"}}, {"species": "Cr(CO)4(thf)", "name": "tetracarbonyl(tetrahydrofuran)chromium", "formula": "C8H8CrO5", "spin": "singlet", "spins_tried": ["singlet", "triplet", "quintet"], "starts_relaxed": {"by the learned potential": 56, "by DFT, until clearly higher": 8}, "in_PBE0-D3(BJ)": {"bonds_to_the_centre": [{"ligand": "CO", "count": 2, "distances_Å": {"Cr–C": 1.876}, "bond_order": 0.86, "relaxed_force_constant_N_per_m": 234, "ligand's_intrinsic_charge_e": -0.15}, {"ligand": "CO", "count": 2, "distances_Å": {"Cr–C": 1.81}, "bond_order": 1.09, "relaxed_force_constant_N_per_m": 313, "ligand's_intrinsic_charge_e": -0.15}, {"ligand": "thf", "count": 1, "distances_Å": {"Cr–O": 2.046}, "bond_order": 0.26, "relaxed_force_constant_N_per_m": 124, "ligand's_intrinsic_charge_e": 0.16}], "angles_degrees": {"C–Cr–C": [86, 90, 168], "C–Cr–O": [96, 131, 139]}, "centre's_charge_e": {"intrinsic": 0.44, "Bader": 1.18}, "dipole_moment_D": 8.96, "highest_filled_level_eV": -5.94, "orbital_gap_eV": 3.91, "zero_point_energy_kJ_per_mol": 404.2, "entropy_at_298_K_J_per_mol_K": 518, "strongest_harmonic_infrared_bands_[cm⁻¹,km/mol]": [[490, 83], [910, 117], [2010, 1294], [2026, 2635], [2133, 196]], "atoms_Å": "Cr 0.000 0.000 0.000; C 0.508 -1.378 -1.167; O 0.960 -2.211 -1.810; C -0.150 1.341 1.303; O -0.091 2.128 2.133; C 1.574 0.778 -0.436; O 2.561 1.289 -0.736; C 0.827 -0.973 1.287; O 1.325 -1.602 2.112; C -3.647 0.305 -2.327; C -4.145 0.839 -0.990; C -2.855 1.208 -0.296; O -1.877 0.249 -0.774; C -2.409 -0.462 -1.921; H -3.385 1.128 -2.995; H -4.371 -0.330 -2.836; H -4.668 0.057 -0.436; H -4.815 1.692 -1.090; H -2.507 2.205 -0.576; H -2.891 1.132 0.788; H -2.639 -1.480 -1.603; H -1.632 -0.490 -2.681"}}, {"species": "CO", "name": "carbon monoxide", "formula": "CO", "smiles": "[C-]#[O+]", "spin": "singlet"}], "notes_on_the_results": {"doubts": ["The DFT code warned of Cr(CO)5(thf) in CCSD(T) (failed full ci check), so that method's value is less sure.", "The DFT code warned of Cr(CO)4(thf) in CCSD(T) (failed full ci check), so that method's value is less sure."]}, "run_times": ["search over shapes, conformers and spins, with the learned potential OrbMol-v2, 3 runs (2 to 24 atoms): 11 to 478 s each on 4 vCPUs (AMD EPYC, Intel Xeon).", "PBE0-D3(BJ) relaxations and vibrations, in the DFT code, 2 runs (22 to 24 atoms): 1,946 to 2,604 s each on 16 vCPUs (AMD EPYC).", "single points in four functionals, with PBE0's charges and bond orders, in the DFT code, 2 runs (22 to 24 atoms): 267 to 619 s each on 16 vCPUs (AMD EPYC).", "PBE0-D3(BJ) relaxations and vibrations, in the DFT code (2 atoms): 6 s on 4 vCPUs (AMD EPYC).", "single points in four functionals, with PBE0's charges and bond orders, in the DFT code (2 atoms): 9 s on 4 vCPUs (AMD EPYC).", "CCSD(T) in a triple-zeta basis, and MP2 in a quadruple-zeta one, in the DFT code, 2 runs (22 to 24 atoms): 53 to 90 s each on one H200.", "CCSD(T) in a triple-zeta basis, and MP2 in a quadruple-zeta one, in the DFT code (2 atoms): 3 s on 4 vCPUs (AMD EPYC).", "PBE0-D3(BJ) single points of the two unrelaxed fragments, in the DFT code (22 atoms): 89 s on 8 vCPUs (AMD EPYC)."]}